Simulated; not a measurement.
{"formula": "ScNi2Al4", "space_group": "Pnma", "property": "electric field gradients and quadrupole couplings", "method": {"name": "r²SCAN", "program": "our DFT code", "known_error": "In our tests on 74 crystals, 83 quadrupole couplings of various elements lay typically 10% from the measured ones, and within 25% four times in five, though small ones can be far off."}, "notes": ["The gradients are for atoms at rest. Vzz is the tensor's principal value of largest size. A coupling is the size of eQVzz/h, for the isotope's tabulated quadrupole moment Q (Stone, IAEA, INDC(NDS)-0833, 2021). A site's number counts its element's sites in the structure's order."], "caution": "Some of these results are doubtful; see the notes after them.", "values": {"sites": {"Sc": {"Vzz_1e21_V_per_m2": 2.14, "asymmetry": 0.33, "isotope": "45Sc", "quadrupole_coupling_size_MHz": 11.4, "highest_NQR_line_MHz": 2.41}, "Ni1": {"Vzz_1e21_V_per_m2": 1.56, "asymmetry": 0.32, "isotope": "61Ni", "quadrupole_coupling_size_MHz": 6.12, "highest_NQR_line_MHz": 3.11}, "Ni2": {"Vzz_1e21_V_per_m2": 2.12, "asymmetry": 0.74, "isotope": "61Ni", "quadrupole_coupling_size_MHz": 8.3, "highest_NQR_line_MHz": 4.51}, "Al1": {"Vzz_1e21_V_per_m2": -2.06, "asymmetry": 0.74, "Vzz_axis": "at 26° to its shortest bond (to Ni)", "isotope": "27Al", "quadrupole_coupling_size_MHz": 7.3, "highest_NQR_line_MHz": 2.02}, "Al2": {"Vzz_1e21_V_per_m2": 1.68, "asymmetry": 0.2, "Vzz_axis": "at 46° to its shortest bond (to Ni)", "isotope": "27Al", "quadrupole_coupling_size_MHz": 5.95, "highest_NQR_line_MHz": 1.77}, "Al3": {"Vzz_1e21_V_per_m2": -0.72, "asymmetry": 0.82, "Vzz_axis": "at 71° to its shortest bond (to Ni)", "isotope": "27Al", "quadrupole_coupling_size_MHz": 2.56, "highest_NQR_line_MHz": 0.697}, "Al4": {"Vzz_1e21_V_per_m2": 2.32, "asymmetry": 0.07, "Vzz_axis": "at 90° to its shortest bond (to Ni)", "isotope": "27Al", "quadrupole_coupling_size_MHz": 8.24, "highest_NQR_line_MHz": 2.47}}}, "structure": {"cell": {"a": 16.457, "b": 4.019, "c": 6.251}, "sites": [["Sc", "4c", 0.1404, 0.25, 0.0215], ["Ni", "4c", 0.2165, 0.25, 0.5334], ["Ni", "4c", 0.4589, 0.25, 0.7416], ["Al", "4c", 0.0716, 0.25, 0.5017], ["Al", "4c", 0.3039, 0.25, 0.2349], ["Al", "4c", 0.3127, 0.25, 0.8238], ["Al", "4c", 0.4687, 0.25, 0.3481]], "relaxed_in": "r²SCAN", "starting_structure": "a calculated one from the Alexandria database"}, "ground_state": {"method": "r²SCAN", "program": "our DFT code", "energy_above_hull_meV_per_atom": 54, "magnetic_order": "none"}, "notes_on_the_results": {"notes": ["By Löwdin's projections, Al1's p orbital along the axis of Vzz holds 0.81 electrons, and the two across it 0.72 each on average; Al2's p orbital along the axis of Vzz holds 0.75 electrons, and the two across it 0.83 each on average; Al4's p orbital along the axis of Vzz holds 0.68 electrons, and the two across it 0.83 each on average. These counts move charge from anions to cations, so they compare only between sites with like neighbours, and to about 0.03 electron. In our tests an imbalance of under 0.2 electron followed the gradient poorly.", "The gradient at Ni1 and Ni2 is less sure than the known error says. In our repeats of gradients over 0.3 × 10²¹ V/m² that passed our other checks, our DFT code's and VASP's sizes differed by over a quarter at 17 of 48 sites of Ni and 12 of 44 of Ir, against 4% of all others.", "At Sc, Ni1 and Ni2, a coarser mesh of k-points may change the gradient by up to a quarter, or by 0.04 × 10²¹ V/m² where it is small.", "Where the asymmetry is near 1, Vzz's sign and axis say little."]}, "run_times": {"this_property": ["Our DFT code, r²SCAN single point with electric field gradients, 2 runs (28 atoms): 18 s (140 k-points) and 30 s (264 k-points) on 16 vCPUs (Intel Xeon).", "Our DFT code, r²SCAN single point (28 atoms, 216 k-points): 40 s on 16 vCPUs (Intel Xeon).", "Together these used 23 vCPU-minutes."]}}